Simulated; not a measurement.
{"formula": "RhSb2O6", "space_group": "P4_2/mnm", "property": "relaxed structure and formation energy", "method": {"name": "r²SCAN", "program": "dft", "known_error": "On oxides and halides in our tests, it missed measured formation enthalpies by 0.07 eV per atom and volumes by 1% on average. Its competing phases and elements may have used any of our builds. Put on one zero, their energies agreed within 0.13 meV per atom in nine of ten, but about one magnetic run in fifty ended in another state."}, "notes": ["A learned potential took the relaxation's first steps, and DFT finished it. No distortion of lower symmetry was looked for, except any that an order of spins or orbitals brings, so the crystal may be unstable against one.", "The values with spin–orbit coupling rest on a further run, with no atom moved. All the others leave it out.", "The hull is built from a list of measured and predicted phases of these elements, in the same method. Most of those were relaxed by a learned potential and then loosely by DFT, which in a few left the potential's cell as it was.", "In our tests the cohesive energies of 22 transition metals missed by 0.4 eV per atom on average, and a compound carries its elements' errors in proportion.", "The states at the Fermi level are averaged over about 0.1 eV.", "A label such as O1 counts that element's sites, in the structure's order.", "The formation energy is relative to fcc Rh, rhombohedral Sb and O₂ molecules.", "Our list of phases has no other structure of this formula, so none was compared."], "values": {"formation_energy_eV_per_atom": -1.284, "energy_above_hull_meV_per_atom": 85, "cohesive_energy_eV_per_atom": 4.35, "band_gap_eV": 0.0, "states_at_fermi_level_per_eV_per_atom": 0.21, "unenhanced_sommerfeld_coefficient_mJ_per_K2_per_mol_of_atoms": 0.5, "density_g_per_cm3": 6.87, "volume_Å3_per_atom": 11.88, "magnetic_order": "none", "formation_energy_with_spin_orbit_eV_per_atom": -1.276, "band_gap_with_spin_orbit_eV": 0.0, "states_at_fermi_level_with_spin_orbit_per_eV_per_atom": 0.22, "dimensions_of_bonding": 3, "is_polar": false, "nearest_neighbours_Å": {"Sb–O": 2.04, "Rh–O": 2.06}, "neighbours": {"Rh": "6 O at 2.06 Å [RhO₆ octahedron, angles 78 to 102°]", "Sb": "6 O (4 at 2.04 and 2 at 2.05 Å) [SbO₆ octahedron, angles 78 to 102°]", "O1": "2 Sb at 2.04 Å and 1 Rh at 2.06 Å", "O2": "2 Sb at 2.04 and 2.05 Å and 1 Rh at 2.06 Å"}, "shortest_distances_of_other_pairs_Å": {"Sb–Sb": 3.18, "Rh–Sb": 3.18}, "lowest_mixture_of_other_formulas": [{"formula": "RhSbO4", "space_group": "I4_1md", "share_of_atoms": 0.667, "formation_energy_eV_per_atom": -1.304, "structure_is_from": "the Materials Project"}, {"formula": "SbO2", "space_group": "C2/c", "share_of_atoms": 0.333, "formation_energy_eV_per_atom": -1.499, "structure_is_from": "the Materials Project"}], "energy_above_that_mixture_meV_per_atom": 85}, "structure": {"cell": {"a": 4.735, "c": 9.537}, "sites": [["Rh", "2a", 0, 0, 0], ["Sb", "4e", 0, 0, 0.3334], ["O", "4f", 0.3078, 0.3078, 0], ["O", "8j", 0.3068, 0.3068, 0.332]], "relaxed_in": "r²SCAN", "before_relaxation": {"source": "a guess, made by putting other elements into another crystal's structure, and relaxing or resizing it with learned potentials", "space_group": "P4_2/mnm", "cell": {"a": 4.728, "c": 9.471}, "sites": [["Rh", "2a", 0, 0, 0], ["Sb", "4e", 0, 0, 0.333], ["O", "4f", 0.3069, 0.3069, 0], ["O", "8j", 0.3063, 0.3063, 0.3324]]}}, "notes_on_the_results": {"notes": ["Through its 6 O, Rh shares edges with 2 Sb, and corners with 8 Sb. Through its 6 O, Sb shares edges with 1 Rh and 1 Sb, and corners with 4 Rh and 4 Sb (Sb–O–Sb 130°).", "The relaxed crystal is itself among the listed phases, one built by analogy.", "No lower state came from starting with parallel or opposed spins.", "Its electrons could fill whole bands, but these overlap the next by at least 1.32 eV."]}, "run_times": {"relaxation_and_ground_state": ["The learned potential PET-MAD, first guess at the structure, which DFT may not use (18 atoms): 10 s on 4 vCPUs (AMD EPYC).", "r²SCAN single point, 8 runs (18 atoms): from 8 s (100 k-points, light settings) to 21 s (432 k-points) on 4 vCPUs (AMD EPYC), summing to 2.1 min.", "r²SCAN single point, 3 runs (36 atoms, spin-polarised, light settings): from 12 s to 17 s (both of those: 54 k-points) on 16 vCPUs (AMD EPYC), summing to 41 s.", "r²SCAN relaxation, 2 runs (18 atoms): 9 s (192 k-points, 6 steps) and 11 s (432 k-points, 4 steps) on 16 vCPUs (AMD EPYC).", "r²SCAN single point with band energies (18 atoms, 196 k-points, bands at 121 k-points): 12 s on 16 vCPUs (AMD EPYC).", "r²SCAN single point with density of states (18 atoms, 108 k-points, 864-point k-mesh for the density of states): 12 s on 16 vCPUs (AMD EPYC).", "r²SCAN+SOC single point with density of states (18 atoms, 108 k-points, 864-point k-mesh for the density of states): 26 s on 16 vCPUs (AMD EPYC).", "Together these used 39 vCPU-minutes."]}}